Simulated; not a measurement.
{"film": "RhAl", "face": "RhAl(110)", "precursor": "Rh(acac)(CO)2", "co_reactants": ["Al(C2H5)3"], "abbreviations": {"Hacac": "acetylacetone (enol), C5H8O2", "acac": "acetylacetonate, C5H7O2"}, "about": "A calculated cycle of thermal atomic layer deposition (ALD), in growth on one face of the film itself, so it says nothing of nucleation on another material. Its values are calculated, and use a measurement only where they say so. The precursor and the process may never have been tried, and volatility wasn't calculated. * marks an adsorbed species, (g) a gas and (s) a solid. Formulas show which atoms are joined, and no multiple bonds.", "caveat": "In rev-vdW-DF2's tests of this slab with Cl, CO and an adatom, a finer k-mesh than the energies' moved an energy of adsorption by up to 0.04 eV (2.3%), a wider cell (where the site was the same) by 0.009 eV (0.5%), and more held layers by 0.06 eV (3.7%), where the percentages are of those energies' mean size.", "series": ["Thermal ALD on RhAl(110) with Al(C2H5)3, in which the metal's precursor changes", "Thermal ALD on RhAl(110) from Rh(acac)(CO)2, in which the co-reactant changes", "Thermal ALD from Rh(acac)(CO)2 and Al(C2H5)3, in which the film or its face changes"], "conditions": "Rh(acac)(CO)2 at 10 Pa for 2 s, then Al(C2H5)3 at 100 Pa for 10 s, each followed by 5 s in vacuum. Single Al(C2H5)3 units are in equilibrium with larger molecules, which are taken to land as such units with no barrier.", "method": {"slab": "The slab was cut from the crystal at rev-vdW-DF2's lattice (a = 2.990 Å), and is 6.4 Å thick, with its lowest 50% of atoms held and Al and Rh outermost. In rev-vdW-DF2 it had the lowest surface energy of 8 endings of 5 low-index faces that aren't polar, each in its smallest cell, at chemical potentials midway between those of the film's equilibria with its two neighbouring solids.", "dft": "Plane-wave PAW DFT in our DFT code. Each adsorbed fragment and each step was calculated alone on a slab about 11 to 14 Å wide. Learned potentials proposed poses and paths, and rev-vdW-DF2 gave the structures and the adsorbates' harmonic vibrations. r²SCAN+rVV10, optB88-vdW and RPBE are single points on those. optB88-vdW is close kin to rev-vdW-DF2, so their agreement shows little. RPBE has no dispersion, and can leave a molecule unbound on those structures, which acts as a false barrier to its landing, so its kinetics means little for bulky precursors.", "network": "The steps were listed by rule: the loss of each ligand, the scissions of small fragments, chosen transfers of H and of ligands, and the ways to volatile products. A step outside that list may be faster. A metal complex or silane that any of our cycles doses is taken only in the pose in which it lands, even where a step makes it on the face. Some have a form that is lower by 0.2 to about 2 eV, so such a step can be far too slow. A larger ligand breaks down only by the one or two routes that a rough search with the learned potential PET-MAD found easiest, and takes H in one order. That choice matters: for one Ru precursor, adding other cycles' carbon fragments cut the growth 7 to 600 times, and the precursor's own deposition thousands of times. The co-reactant by itself runs on all this cycle's steps, which depend on the precursor's ligands, so its own deposit, and whether growth counts as self-limited, can differ greatly between cycles on one face.", "rates": "Harmonic transition-state theory, on the adsorbates' own modes less a saddle's lowest, with those under 50 cm⁻¹ raised to that, and ideal gases with their full entropy. There's no tunnelling, and equivalent paths count once. Diffusion and a molecule's landing in its adsorbed state are assumed to have no barrier. An atom joins or leaves a solid, with no barrier, as a bare adatom. On a flat face a lone one usually lies well above the solid, so the last ligand may leave more easily at a real step or island. A metal atom can also do so with one of the face's O, as at a kink, and in a further run with one halogen. Either can give etching, which may or may not be real. Where DFT's layers of a compound film's own elements, or of Al or Zn, gather into islands, atoms also pass straight between those and the solids, which can speed etching as well as growth, though a step's values are a lone adatom's. Other atoms first have to leave theirs.", "simulation": "Our own mean-field rate equations, with 15 sites a nm² and nothing fitted to measurements, ran from the clean face for up to 100 cycles. Residues can go on building up for thousands, so even a growth that isn't marked as still changing may later fall, or stop. By-products never return, one with a metal, Si or B but no C or H leaves no faster than its vapour pressure in that functional allows (where it isn't also a reactant, and the calculated solids and 100 Pa of O2 can make it up; RPBE's is often many powers of ten above the others', and can give false etching), and the face keeps its structure. In a cycle, residues stay on top and block the face, and a solid that their chemical potentials favour is only noted. The precursor was also run by itself, on the steps that all its cycles on this face share, and once more with its metal's carbides, nitrides, oxides and phosphides free to grow and one atomic layer of the film within reach. Any carbon of its own can also become graphite, with no barrier, in a third such run, and in no other. In those three its own O, and its N except on a nitride, are crowded as its other fragments are. No other solid has a surface of its own, so the model can miss the growth of an oxide that ends a real window. The cycles ended sooner only where they repeated exactly, or were very slow to integrate. Any others are marked as still changing if their deposit varied by over 5% plus 0.005 atoms a nm² in the last 30, unless they swing. A swing's mean can depend on the time steps. The metal and each calculated compound of the film's two elements can grow, with no barrier to nucleation or to mixing, though a bare metal atom reaches a compound only through its pure solid, and one atomic layer of the earlier film can react in each cycle, or in the whole of a reactant's run by itself. Many windows rest on that depth. Bare foreign adatoms that are under 1e-20 a site name no solid, unless the face also holds islands of them, or bare carbon chains.", "crowding": "A fragment's binding weakens as in DFT's layers of it, or of one with the same two or more atoms other than H, and steeply beyond the densest, which a small cell can make too sharp for a large ligand. Any other, and NH3, is raised by the layer's spreading pressure times its van der Waals footprint, and if it's volatile by at most its binding. Any attraction in DFT's layers is left out, unless single atoms gather into islands. A gas with a calculated vapour pressure counts as volatile above 1e-4 Pa, a sharp switch that can itself start or stop the growth. Only this cycle's own layers lend their curves, so another cycle on this face may crowd the same fragment differently. A molecule that may lie on top of the layer takes almost no room, so one that evaporates slowly can pile up past a layer. A metal complex's saddle is raised as its reactants are, and any other by the mean of its two sides. There are no hydrogen bonds between unlike species, so NH3 and H2O are hindered too much. In 5678 of our rev-vdW-DF2 calculations of a fragment or a saddle in a layer of another, made after this rule was chosen, the mean rise was 0.52 eV, and 0.80 eV by this rule, whose mean error was 0.50 eV (77% of the rises' mean size). 40% of those layers were of O, CO, Cl or F, and 75% on pure metals. A full layer can jam, since a step's products need their whole size in it, which can give a false lack of growth. Growth can be very sensitive to those sizes: making one residue 7% smaller cut one cycle's a hundredfold, and giving fragments that differ only in H their own sizes, in place of one, moved some onsets by over 200 K, in several functionals alike. The model also assumes that H crowds only H, that bare metal atoms crowd only each other, that a co-reactant's own O, N, halogen, Si, B, Al or Zn species crowd only each other (but for O beside a halide or oxide precursor), and that all the rest crowd each other. In DFT's layers those groups do crowd each other. The assumption stands in for a real layer's defects and for reactions on top of it, so the groups' amounts can add up to more than a real face holds. One further run has a single group. Where a layer was calculated in two cells, and its lone fragment binds more strongly in the wider one than in the narrower, that gain is left out, as is any smaller repulsion."}, "checks_against_measurements": ["This model missed our pass mark against published processes (70% of each outcome right, and temperatures within 50 K, better than guessing their median and 75% in order). So did an earlier version, whose cases guided its changes. It ran at its own doses, on flat faces, and is fitted to no case, but wasn't built blind to any. Growth counted, self-limited or not, at any temperature that the paper tried, unless one foreign solid stayed favoured. The figures are rev-vdW-DF2's. Its new cases are too few for a pass. Of 6 processes that grew the metal, it grew it in 3, but all of those are just old cases with one more dose. In 6 that grew an oxide or a nitride, it grew no metal, but nothing else either. For 7 precursors, its temperatures of decomposition were a mean 219 K from the published ones (42% of the absolute temperature; +162 K with its sign), or 120 K (23%; +40 K) if their carbon can become graphite, against 85 K for guessing their median. Many of the published ones are only upper bounds, and one is disputed. On the old cases, which are no test of the changes, it grew the metal in 19 of the 24 that did (RPBE in 4, and rev-vdW-DF2 in 2 if every adsorbate crowds every other), and wrongly in 3 of the 11 that didn't. It was off by 78 K (16%; +58 K) in 18 lowest reported temperatures of growth, against 47 K for guessing, and by 267 K (50%; +255 K) in 8 of decomposition, or 126 K (24%; +37 K) with graphite, against 86 K. Temperatures outside 50 to 650 °C count as those ends, and without graphite 9 of the 15 precursors didn't decompose below 650 °C. Most of the processes that grew the metal burn the ligands of Ru, Rh or Ir, and none confirms the model's growth from a chloride, or of a silicide or an aluminide.", "Against the tabulated enthalpies of 26 whole reactions of 12 precursors (halides, carbonyls and RuO₄), for each molecule of precursor, the mean absolute error was 1.57 eV (47% of the mean size) in rev-vdW-DF2, 1.59 (47%) in r²SCAN+rVV10, 1.94 (57%) in optB88-vdW and 1.76 (52%) in RPBE. Every one was too far uphill in every method, so the methods' spread doesn't show this error. VASP repeated three of them in all but RPBE, and was a further 0.05 to 0.36 eV uphill (2% to 13% of the error). In rev-vdW-DF2, 93 differences between them of over 0.3 eV (5.1 on average) were 15% off, and 95% had the right sign. So rev-vdW-DF2 missed our pass mark (0.5 eV and 15%). For 3 that burn two precursors' ligands, the mean absolute error was 5.53 eV (8.9% of the mean size) in rev-vdW-DF2, 4.46 (7.1%) in r²SCAN+rVV10, 5.67 (9.1%) in optB88-vdW and 4.88 (7.8%) in RPBE. So rev-vdW-DF2 missed our pass mark (the same).", "Against 15 barriers of small molecules on Ru, Rh, Ir and NiAl, derived from measurements (three are those of functionals that match molecular beams, one of them RPBE), the mean absolute error was 0.41 eV (46% of the mean size) in rev-vdW-DF2, 0.50 (55%) in r²SCAN+rVV10, 0.35 (39%) in optB88-vdW and 0.16 (18%) in RPBE. On average rev-vdW-DF2 put the 7 from the gas 0.56 eV (77%) too low, the 5 splittings on the surface 0.29 eV (31%) too low and the 3 recombinations 0.28 eV (22%) too high. In rev-vdW-DF2, 29 differences between them of over 0.2 eV (0.87 on average) were 58% off, and 86% had the right sign. So rev-vdW-DF2 missed our pass mark (0.2 eV and 25%, with differences under 50% off and 85% right in sign). RPBE met it. Trends between faces are barely tested. No measured case had a halogen, a precursor or a large ligand, or was on Mo or a silicide.", "Against 9 binding energies of H, O and small molecules on Ru, Rh and Ir, derived from measurements, the mean absolute error was 0.33 eV (29% of the mean size) in rev-vdW-DF2, 0.49 (43%) in r²SCAN+rVV10, 0.33 (29%) in optB88-vdW and 0.29 (25%) in RPBE. In rev-vdW-DF2, all of them were too strong. RPBE's error is mostly that of NH₃ and two alkanes, which it binds too weakly or not at all. In rev-vdW-DF2, 7 differences between them of over 0.2 eV (0.61 on average) were 25% off, and 100% had the right sign. So rev-vdW-DF2 missed our pass mark (0.2 eV and 25%, with differences under 50% off and 85% right in sign). Trends between faces are barely tested. No measured case had a halogen, a precursor or a large ligand, or was on Mo or a compound."], "this_network": {"fragments": 74, "steps": {"with a saddle": 104, "with an estimated top": 2}, "layers": 14}, "how_steps_are_given": "Each functional's list is the reaction energy and the barrier (electronic, in eV), and log10 of the rate constant per second at 200, 300 and 400 °C. All are for the bare face, and count from reactants that lie apart, so crowding changes them. A rate is the constant times each reactant's coverage, and a landing's is for one site at its dose's pressure. The bonds and the prefactor are rev-vdW-DF2's, and the prefactor goes with the electronic barrier at 300 °C. The lists of fastest steps rank only scissions, chosen transfers and desorption, and not additions or most other reverse steps, which may be faster.", "cycle": {"simulation": "rev-vdW-DF2's at 400 °C", "outcome": "no growth of RhAl, with solid Al2O3 favoured; the co-reactant by itself, from the clean face, goes on depositing its own metal", "route": "A closed route for one unit of film, which doesn't run at any useful rate. It's pieced together from the commonest steps in any of that simulation's cycles, with a preference for taking up a co-reactant and for ordinary by-products.", "net": {"reaction": "Rh(acac)(CO)2(g) + Al(C2H5)3(g) → RhAl(s) + CH3CCC(CH3)O(g) + CH3CHO(g) + 2 C2H4(g) + 2 CO(g) + 2 H2(g)", "electronic energy, and free energy at 200, 300 and 400 °C with each gas at 1 bar, in eV": {"rev-vdW-DF2": [3.95, -0.82, -1.67, -2.51], "r²SCAN+rVV10": [4.38, -0.39, -1.24, -2.08], "optB88-vdW": [4.02, -0.75, -1.6, -2.44], "RPBE": [3.39, -1.38, -2.23, -3.07]}, "agreement": "The functionals agree on the sign at 300 °C, where they differ by up to 0.99 eV, or 59% of its mean size.", "by_other_methods": {"about": "Enthalpy at 298 K, partly from measurement. The gases and the solid's free atoms are in each method, in Gaussians, with rev-vdW-DF2's vibrations. The atoms condense by their elements' measured enthalpies of sublimation (CRC Handbook, 2000), and a compound forms from its elements in rev-vdW-DF2. It has no spin–orbit coupling, whose lowering of a heavy atom would put deposition further downhill. No rate or simulation uses it. Against the tabulated enthalpies of 12 reductions of gaseous halides and oxides by H₂, the mean absolute error was 0.46 eV (20% of the mean size) in ωB97M-V, 0.55 (23%) in ωB97M(2) and 0.35 (15%) in CCSD(T). So ωB97M-V missed our pass mark (0.5 eV and 15%). On the 26 reactions by which the slabs' methods were checked, the mean absolute error was 0.72 eV (21% of the mean size) in ωB97M-V, 0.85 (25%) in ωB97M(2) and 0.32 (9.4%) in CCSD(T). On the 3 that burn ligands, the mean absolute error was 1.68 eV (2.7% of the mean size) in ωB97M-V, 1.68 (2.7%) in ωB97M(2) and 0.32 (2.1%) in CCSD(T) (on the 1 that gave a value). No scored case had Rh or Ir.", "enthalpy_at_25_°C_eV": {"CCSD(T)": 2.58, "ωB97M-V": 2.51, "ωB97M(2)": 3.02}}}, "doses": [{"dose": "Rh(acac)(CO)2", "sum": "Rh(acac)(CO)2(g) + Al* → RhAl(s) + CH3CCC(CH3)O(g) + 2 CO(g) + 1/2 H2(g) + O*", "steps": [{"step": "Rh(acac)(CO)2(g) → Rh(acac)(CO)2*", "rev-vdW-DF2": [-2.77, 0.0, 3.7, 3.7, 3.6], "r²SCAN+rVV10": [-3.21, 0.0, 3.7, 3.7, 3.6], "optB88-vdW": [-2.69, 0.0, 3.7, 3.7, 3.6], "RPBE": [-0.36, 0.0, 0.3, -0.3, -0.7]}, {"step": "Rh(acac)(CO)2* → Rh(CH3C(O)CC(CH3)O)(CO)2* + H*", "note": "In DFT further bonds parted beyond its top.", "rev-vdW-DF2": [-0.35, 0.33, 11.8, 12.2, 12.5], "r²SCAN+rVV10": [0.48, 10.2, 10.9, 11.4], "optB88-vdW": [-0.42, 0.29, 12.3, 12.6, 12.9], "RPBE": [-0.67, 0.02, 13.0, 13.1, 13.1], "bonds_at_the_saddle": "C–H 1.54 Å", "log10_prefactor": 15.1}, {"step": "Rh(CH3C(O)CC(CH3)O)(CO)2* → Rh(CO)2* + CH3C(O)CC(CH3)O*", "rev-vdW-DF2": [-0.54, 0.06, 11.6, 11.7, 11.8], "r²SCAN+rVV10": [-0.61, 0.06, 11.6, 11.7, 11.8], "optB88-vdW": [-0.47, 0.04, 11.8, 11.9, 11.9], "RPBE": [-0.51, 0.06, 11.6, 11.7, 11.8], "bonds_at_the_saddle": "Rh–C 2.31 Å", "log10_prefactor": 12.2}, {"step": "CH3C(O)CC(CH3)O* → CH3CCC(CH3)O* + O*", "rev-vdW-DF2": [-0.23, 0.72, 5.1, 6.3, 7.2], "r²SCAN+rVV10": [-0.25, 0.76, 4.7, 6.1, 7.0], "optB88-vdW": [-0.29, 0.68, 5.6, 6.8, 7.6], "RPBE": [-0.08, 1.01, 2.0, 3.8, 5.1], "bonds_at_the_saddle": "C–O 1.73 Å", "log10_prefactor": 12.7}, {"step": "CH3CCC(CH3)O* → CH3CCC(CH3)O(g)", "rev-vdW-DF2": [2.81, 2.81, -9.7, -4.6, -1.1], "r²SCAN+rVV10": [3.04, 3.04, -12.2, -6.7, -2.8], "optB88-vdW": [2.76, 2.76, -9.3, -4.2, -0.7], "RPBE": [1.44, 1.44, 4.8, 7.4, 9.1], "log10_prefactor": 20.1}, {"step": "Rh(CO)2* → Rh(CO)* + CO*", "rev-vdW-DF2": [0.37, 0.65, 6.3, 7.5, 8.4], "r²SCAN+rVV10": [0.34, 0.61, 6.8, 8.0, 8.8], "optB88-vdW": [0.32, 0.63, 6.5, 7.7, 8.5], "RPBE": [0.16, 0.62, 6.7, 7.8, 8.6], "bonds_at_the_saddle": "Rh–C 2.63 Å", "log10_prefactor": 13.3}, {"step": "Rh(CO)* → Rh* + CO*", "rev-vdW-DF2": [0.17, 0.42, 8.1, 8.8, 9.4], "r²SCAN+rVV10": [0.16, 0.38, 8.6, 9.2, 9.7], "optB88-vdW": [0.18, 0.46, 7.7, 8.5, 9.1], "RPBE": [0.15, 0.56, 6.6, 7.6, 8.4], "bonds_at_the_saddle": "Rh–C 2.50 Å", "log10_prefactor": 12.6}, {"step": "CO* → CO(g)", "times": "2", "rev-vdW-DF2": [1.88, 1.88, -3.6, -0.3, 2.0], "r²SCAN+rVV10": [2.06, 2.06, -5.5, -1.9, 0.7], "optB88-vdW": [1.81, 1.81, -2.9, 0.3, 2.5], "RPBE": [1.52, 1.52, 0.2, 2.9, 4.7], "log10_prefactor": 16.3}, {"step": "2 H* → H2*", "times": "1/2", "rev-vdW-DF2": [0.47, 0.48, 7.8, 8.9, 9.7], "r²SCAN+rVV10": [0.49, 0.49, 7.6, 8.8, 9.6], "optB88-vdW": [0.45, 0.48, 8.0, 9.1, 9.9], "RPBE": [0.43, 0.45, 8.3, 9.3, 10.0], "bonds_at_the_saddle": "H–H 1.18 Å", "log10_prefactor": 13.2}, {"step": "H2* → H2(g)", "times": "1/2", "rev-vdW-DF2": [0.52, 0.52, 9.4, 10.3, 10.9], "r²SCAN+rVV10": [0.71, 0.71, 7.3, 8.5, 9.4], "optB88-vdW": [0.41, 0.41, 10.5, 11.2, 11.6], "RPBE": [0.3, 0.3, 11.7, 12.1, 12.5], "log10_prefactor": 14.8}, {"step": "Rh* → Rh(s)", "reaction_energy_eV": {"rev-vdW-DF2": -1.04, "r²SCAN+rVV10": -1.07, "optB88-vdW": -0.93, "RPBE": -0.76}}, {"step": "Rh(s) + Al* → RhAl(s)", "reaction_energy_eV": {"rev-vdW-DF2": -1.54, "r²SCAN+rVV10": -1.76, "optB88-vdW": -1.51, "RPBE": -1.76}}]}, {"dose": "Al(C2H5)3", "sum": "Al(C2H5)3(g) + O* → Al* + CH3CHO(g) + 2 C2H4(g) + 3/2 H2(g)", "steps": [{"step": "Al(C2H5)3(g) → Al(C2H5)3*", "rev-vdW-DF2": [-1.74, 0.0, 4.9, 4.8, 4.8], "r²SCAN+rVV10": [-1.99, 0.0, 4.9, 4.8, 4.8], "optB88-vdW": [-1.72, 0.0, 4.9, 4.8, 4.8], "RPBE": [-0.16, 0.0, 0.1, -0.1, -0.2]}, {"step": "Al(C2H5)3* → Al(C2H5)2* + C2H5*", "rev-vdW-DF2": [-0.13, 10.1, 10.5, 10.8], "r²SCAN+rVV10": [-0.16, 0.14, 11.1, 11.4, 11.5], "optB88-vdW": [-0.06, 0.29, 9.5, 10.0, 10.4], "RPBE": [-0.29, 0.36, 8.8, 9.4, 9.9], "bonds_at_the_saddle": "Al–C 2.68 Å", "log10_prefactor": 12.6}, {"step": "Al(C2H5)2* → Al(C2H5)* + C2H5*", "rev-vdW-DF2": [-0.21, 0.2, 11.2, 11.5, 11.7], "r²SCAN+rVV10": [-0.13, 0.22, 10.9, 11.2, 11.5], "optB88-vdW": [-0.22, 0.16, 11.6, 11.8, 12.0], "RPBE": [-0.33, 0.22, 10.9, 11.2, 11.5], "bonds_at_the_saddle": "Al–C 2.61 Å", "log10_prefactor": 13.2}, {"step": "Al(C2H5)* → Al* + C2H5*", "rev-vdW-DF2": [0.88, 1.36, -1.9, 0.6, 2.3], "r²SCAN+rVV10": [1.0, 1.44, -2.7, -0.2, 1.6], "optB88-vdW": [0.92, 1.38, -2.1, 0.3, 2.1], "RPBE": [1.27, 1.83, -6.9, -3.6, -1.3], "bonds_at_the_saddle": "Al–C 2.69 Å", "log10_prefactor": 12.5}, {"step": "C2H5* → C2H4* + H*", "times": "2", "rev-vdW-DF2": [-0.51, 0.48, 8.2, 8.9, 9.3], "r²SCAN+rVV10": [-0.65, 0.41, 8.9, 9.5, 9.9], "optB88-vdW": [-0.4, 0.6, 6.9, 7.8, 8.5], "RPBE": [-0.33, 0.62, 6.6, 7.6, 8.3], "bonds_at_the_saddle": "C–H 1.35 Å", "log10_prefactor": 13.1}, {"step": "C2H5* → CH3CH* + H*", "rev-vdW-DF2": [0.09, 0.55, 7.9, 8.7, 9.2], "r²SCAN+rVV10": [0.01, 0.5, 8.4, 9.1, 9.6], "optB88-vdW": [0.22, 0.67, 6.5, 7.6, 8.3], "RPBE": [0.26, 0.69, 6.4, 7.4, 8.2], "bonds_at_the_saddle": "C–H 1.68 Å", "log10_prefactor": 13.5}, {"step": "C2H4* → C2H4(g)", "times": "2", "rev-vdW-DF2": [1.1, 1.1, 5.1, 6.9, 8.2], "r²SCAN+rVV10": [1.27, 1.27, 3.3, 5.5, 7.0], "optB88-vdW": [1.03, 1.03, 5.8, 7.6, 8.8], "RPBE": [0.45, 0.45, 12.0, 12.7, 13.1], "log10_prefactor": 16.6}, {"step": "CH3CH* → CH3C* + H*", "rev-vdW-DF2": [-0.17, 0.55, 8.4, 9.3, 9.9], "r²SCAN+rVV10": [-0.22, 0.59, 7.9, 8.9, 9.6], "optB88-vdW": [-0.09, 0.56, 8.3, 9.1, 9.8], "RPBE": [-0.14, 0.65, 7.4, 8.4, 9.2], "bonds_at_the_saddle": "C–H 1.60 Å", "log10_prefactor": 14.1}, {"step": "CH3C* + O* → CH3CO*", "rev-vdW-DF2": [-0.08, 1.05, 0.6, 2.6, 4.0], "r²SCAN+rVV10": [-0.04, 1.17, -0.6, 1.5, 3.1], "optB88-vdW": [-0.06, 1.09, 0.3, 2.3, 3.7], "RPBE": [-0.26, 1.12, -0.1, 2.0, 3.5], "bonds_at_the_saddle": "C–O 1.81 Å", "log10_prefactor": 11.9}, {"step": "CH3CO* + H* → CH3CHO*", "rev-vdW-DF2": [0.46, 0.87, 3.1, 4.8, 5.9], "r²SCAN+rVV10": [0.54, 0.95, 2.2, 4.0, 5.3], "optB88-vdW": [0.39, 0.86, 3.2, 4.8, 6.0], "RPBE": [0.58, 0.95, 2.3, 4.1, 5.3], "bonds_at_the_saddle": "C–H 1.52 Å", "log10_prefactor": 12.4}, {"step": "CH3CHO* → CH3CHO(g)", "rev-vdW-DF2": [1.04, 1.04, 7.6, 9.3, 10.6], "r²SCAN+rVV10": [1.2, 1.2, 5.9, 8.0, 9.4], "optB88-vdW": [1.07, 1.07, 7.3, 9.1, 10.4], "RPBE": [0.09, 0.09, 13.0, 13.1, 13.1], "log10_prefactor": 18.5}, {"step": "2 H* → H2*", "times": "3/2", "values": "as above"}, {"step": "H2* → H2(g)", "times": "3/2", "values": "as above"}]}]}, "competing_reactions": {"fastest_steps_of_each_reactant_and_ligand": {"Rh(acac)(CO)2*": [{"step": "Rh(acac)(CO)2* → Rh(CH3C(O)CC(CH3)O)(CO)2* + H*", "values": "as above"}, {"step": "Rh(acac)(CO)2* → Rh(CO)2* + acac*", "rev-vdW-DF2": [-0.73, 0.41, 9.6, 10.4, 11.0], "r²SCAN+rVV10": [-0.65, 0.47, 9.0, 9.9, 10.6], "optB88-vdW": [-0.74, 11.4, 11.9, 12.3], "RPBE": [-0.79, 0.15, 12.3, 12.7, 12.9], "bonds_at_the_saddle": "Rh–C 3.02 Å", "log10_prefactor": 14.0}, {"step": "Rh(acac)(CO)2* → Rh(acac)(CO)* + CO*", "rev-vdW-DF2": [-0.64, 0.51, 8.6, 9.6, 10.3], "r²SCAN+rVV10": [-0.69, 0.55, 8.2, 9.2, 10.0], "optB88-vdW": [-0.7, 0.46, 9.2, 10.1, 10.7], "RPBE": [-1.01, 0.13, 12.6, 12.9, 13.1], "bonds_at_the_saddle": "Rh–C 3.13 Å", "log10_prefactor": 14.1}, {"step": "Rh(acac)(CO)2* → Rh(acac)(CO)2(g)", "rev-vdW-DF2": [2.77, 2.77, -9.3, -4.2, -0.6], "r²SCAN+rVV10": [3.21, 3.21, -14.0, -8.0, -3.9], "optB88-vdW": [2.69, 2.69, -8.5, -3.5, 0.0], "RPBE": [0.36, 0.36, 13.0, 13.1, 13.1], "log10_prefactor": 20.2}], "Al(C2H5)3*": [{"step": "Al(C2H5)3* → Al(C2H5)2* + C2H5*", "values": "as above"}, {"step": "Al(C2H5)3* → Al(C2H5)3(g)", "rev-vdW-DF2": [1.74, 1.74, 1.0, 4.1, 6.3], "r²SCAN+rVV10": [1.99, 1.99, -1.6, 2.0, 4.5], "optB88-vdW": [1.72, 1.72, 1.2, 4.3, 6.4], "RPBE": [0.16, 0.16, 13.0, 13.1, 13.1], "log10_prefactor": 19.4}], "acac*": [{"step": "acac* → CH3C(O)CC(CH3)O* + H*", "rev-vdW-DF2": [-0.16, 0.47, 10.0, 10.7, 11.2], "r²SCAN+rVV10": [-0.21, 0.5, 9.7, 10.4, 11.0], "optB88-vdW": [-0.14, 0.45, 10.2, 10.9, 11.4], "RPBE": [-0.39, 0.05, 13.0, 13.1, 13.1], "bonds_at_the_saddle": "C–H 1.57 Å", "log10_prefactor": 14.9}, {"step": "acac* → CH3CCHC(CH3)O* + O*", "rev-vdW-DF2": [-0.1, 0.39, 9.0, 9.7, 10.1], "r²SCAN+rVV10": [-0.17, 0.42, 8.7, 9.4, 9.9], "optB88-vdW": [-0.17, 0.31, 9.9, 10.4, 10.7], "RPBE": [-0.15, 0.47, 8.2, 9.0, 9.5], "bonds_at_the_saddle": "C–O 1.95 Å", "log10_prefactor": 13.1}, {"step": "acac* → CH3C(CH)O* + CH3CO*", "rev-vdW-DF2": [0.08, 0.65, 6.8, 8.0, 8.8], "r²SCAN+rVV10": [-0.03, 0.63, 7.0, 8.2, 9.0], "optB88-vdW": [0.06, 0.62, 7.2, 8.3, 9.0], "RPBE": [-0.17, 0.47, 8.7, 9.5, 10.1], "bonds_at_the_saddle": "C–C 2.08 Å", "log10_prefactor": 13.7}], "CO*": [{"step": "CO* → CO(g)", "values": "as above"}, {"step": "CO* → C* + O*", "rev-vdW-DF2": [1.41, 2.69, -16.0, -11.1, -7.7], "r²SCAN+rVV10": [1.41, 2.88, -17.9, -12.7, -9.0], "optB88-vdW": [1.26, 2.67, -15.8, -10.9, -7.5], "RPBE": [1.98, 3.08, -20.1, -14.5, -10.6], "bonds_at_the_saddle": "C–O 1.78 Å", "log10_prefactor": 12.6}], "C2H5*": [{"step": "C2H5* → C2H4* + H*", "values": "as above"}, {"step": "C2H5* → CH3CH* + H*", "values": "as above"}, {"step": "C2H5* → CH2* + CH3*", "rev-vdW-DF2": [0.54, 1.31, -1.1, 1.2, 2.9], "r²SCAN+rVV10": [0.39, 1.28, -0.8, 1.5, 3.1], "optB88-vdW": [0.66, 1.41, -2.1, 0.4, 2.2], "RPBE": [0.8, 1.5, -3.1, -0.4, 1.4], "bonds_at_the_saddle": "C–C 2.04 Å", "log10_prefactor": 12.8}]}, "the_precursor_alone": {"about": "One dose and purge of the precursor on the clean face at 400 °C, in rev-vdW-DF2's simulation.", "gases_given_off_less_taken_up_per_nm2": {"CO(g)": 15, "Rh(acac)(CO)2(g)": -7.7, "CH3CCC(CH3)O(g)": 7.0, "H2(g)": 5.4, "CH3CCH(g)": 0.042, "C2H2(g)": 0.01, "CH3CHO(g)": 0.0051}, "left_on_each_nm2": {"O*": 8.3, "CCCHCC*": 0.63, "Rh*": 0.52}, "one_of_its_routes": "Rh(acac)(CO)2(g) → Rh(s) + CH3CCC(CH3)O(g) + 2 CO(g) + 1/2 H2(g) + O*", "steps": [{"step": "Rh(acac)(CO)2(g) → Rh(acac)(CO)2*", "values": "as above"}, {"step": "Rh(acac)(CO)2* → Rh(CH3C(O)CC(CH3)O)(CO)2* + H*", "values": "as above"}, {"step": "Rh(CH3C(O)CC(CH3)O)(CO)2* → Rh(CO)2* + CH3C(O)CC(CH3)O*", "values": "as above"}, {"step": "CH3C(O)CC(CH3)O* → CH3CCC(CH3)O* + O*", "values": "as above"}, {"step": "CH3CCC(CH3)O* → CH3CCC(CH3)O(g)", "values": "as above"}, {"step": "Rh(CO)2* → Rh(CO)* + CO*", "values": "as above"}, {"step": "Rh(CO)* → Rh* + CO*", "values": "as above"}, {"step": "CO* → CO(g)", "times": "2", "values": "as above"}, {"step": "2 H* → H2*", "times": "1/2", "values": "as above"}, {"step": "H2* → H2(g)", "times": "1/2", "values": "as above"}, {"step": "Rh* → Rh(s)", "values": "as above"}]}, "by_thermodynamics": {"about": "Each reactant's most favourable overall reaction by itself or with the film, whatever its rate, among the calculated solids and this network's gases, by rev-vdW-DF2's free energy at 300 °C.", "Rh(acac)(CO)2": {"reaction": "8/3 RhAl(s) + Rh(acac)(CO)2(g) → 4/3 Al2O3(s) + 11/3 Rh(s) + 21/4 C(s) + 7/4 CH4(g)", "electronic energy, and free energy at 200, 300 and 400 °C with each gas at 1 bar, in eV": {"rev-vdW-DF2": [-10.55, -10.14, -10.03, -9.92], "r²SCAN+rVV10": [-11.25, -10.84, -10.74, -10.62], "optB88-vdW": [-11.25, -10.84, -10.73, -10.62], "RPBE": [-6.99, -6.58, -6.47, -6.36]}, "agreement": "The functionals agree on the sign at 300 °C, where they differ by up to 4.27 eV, or 45% of its mean size."}, "Al(C2H5)3": {"reaction": "Al(C2H5)3(g) → 1/4 Al4C3(s) + 3/2 C(s) + 15/4 CH4(g)", "electronic energy, and free energy at 200, 300 and 400 °C with each gas at 1 bar, in eV": {"rev-vdW-DF2": [-2.5, -4.0, -4.27, -4.53], "r²SCAN+rVV10": [-2.67, -4.17, -4.44, -4.7], "optB88-vdW": [-2.47, -3.97, -4.24, -4.5], "RPBE": [-2.22, -3.72, -3.99, -4.25]}, "agreement": "The functionals agree on the sign at 300 °C, where they differ by up to 0.45 eV, or 11% of its mean size."}}, "decomposition_in_the_gas": {"method": "Single points in Gaussian bases in our DFT code, on PBE0-D3(BJ) structures, for the single steps that a search with the learned potential OrbMol-v2 found likeliest. Saddles have transition-state theory's rates, and bonds that break without one a ceiling, from rejoining at every collision. The rates are for 10 Pa of the vapour in 100 Pa of N2, and are forward ones alone, so less is lost where the products rejoin. Surfaces, chains and routes of several steps aren't counted, and can be far faster. Against 5 measured rates of silanes' and aluminium alkyls' eliminations at high pressure, the rates were off by a mean factor of 18.1 in ωB97M-V, 19.8 in PBE0-D3(BJ) and 86.0 in r²SCAN-D4. As free-energy barriers, in ωB97M-V, 8 differences between them of over 0.2 eV (0.68 on average) were 29% off, and 100% had the right sign. So ωB97M-V missed our pass mark (tenfold, with differences under 50% off and 85% right in sign). No transition metal's rate was checked, nor the slowing at low pressure. These rates aren't in the simulation.", "Rh(acac)(CO)2": {"no_result": "It isn't given here."}, "Al(C2H5)3": {"fastest_at_400_°C": "Al(C2H5)3 → AlH(C2H5)2 + C2H4", "log10 of the calculated channels' forward rate per second at 200, 300 and 400 °C": {"ωB97M-V": [-1.5, 1.0, 2.8], "PBE0-D3(BJ)": [-0.8, 1.6, 3.3], "r²SCAN-D4": [0.5, 2.6, 4.2], "ωB97M(2)": [-2.0, 0.6, 2.4], "CCSD(T)": [-1.8, 0.8, 2.6]}}}}, "simulated_growth": {"about": "Simulated every 25 °C. Growth is the metal's atoms a nm² in the last cycle, and counts from 0.15. It's unlimited, as in chemical vapour deposition, if it's over 30 or if a dose of the precursor by itself still deposits over a quarter as much after 200 to 1,900 s of it, on the shared steps, which lack any traps or routes that this cycle's add. That deposit may then still be changing, by tenfold or more. What one reactant deposits otherwise is named at about that share, and etching is a net loss of the metal. Such rates assume an endless supply of gas. Self-limited growth needn't be saturated, since the cycle may clear the residues that stop a reactant by itself. A window is where growth is self-limited, the metal's share of the deposit is within 9 at.% of the film's, the precursor doesn't go on depositing with its residues, and no foreign solid is named. One is named only if it's favoured at the end of every dose (in unlimited growth, of the precursor's), among the elements and the incomplete set of compounds, nearly all binary, that were calculated. The face also has to hold over one atom a nm² of each of its foreign elements, even if only in whole ligands, so a solid may be favoured within a window too. Of several, the one that gains most for each of its atoms is named, though another may be more stable. All four functionals put every checked deposition from a halide, a carbonyl or RuO4 too far uphill, by about half of its enthalpy's mean size, so a lack of growth, or etching, may be false even where they agree.", "doubt": "The precursor's carbon has no sink in the model's main runs, so any that stays shuts the face, and limits the growth by assumption. A lack of deposition by the precursor alone, or a window's upper end, is therefore no sign that it's stable. In the other limit, if its carbon can also become graphite with no barrier, which may be too easy, the precursor alone still stops up to 650 °C in rev-vdW-DF2. Other residues, or fragments that don't reach bare C, can still shut the face, so that is no sign of stability either. Near or below the simulated amounts of O*, DFT's layers rebuild the face or react, so their saturation is unsure, and a real face may go on reacting.", "rev-vdW-DF2": {"outcomes": {"50 to 375 °C": "no growth of RhAl, with solid Al2O3 favoured", "400 to 625 °C": "no growth of RhAl, with solid Al2O3 favoured; the co-reactant by itself, from the clean face, goes on depositing its own metal", "650 °C": "the cycles deposit an excess of the co-reactant's metal, with solid Al2O3 favoured; the co-reactant by itself, from the clean face, goes on depositing its own metal"}, "°C": [100, 150, 200, 250, 300, 350, 400], "Rh in a cycle": [0, 0, 0, 0, 0, 0, 0], "Al in a cycle": [0, 0.016, 0.015, 0, 0, 0, 0], "Rh from the precursor alone, with no sink for its carbon": [0.017, 0, 0, 0, 0, 0, 0], "Rh from the precursor alone, if its residues can form solids, and its carbon graphite, with no barrier": [0.017, 0, 0, 0, 0, 0, 0], "atoms from Al(C2H5)3 alone, in one dose after a long exposure of the clean face": [0, 0, 0.0085, 0.019, 0.011, 0.064, 0.18], "still_changing_in_the_last_cycle": "75, 425 and 525 to 550 °C", "earlier_cycles_that_did_grow_where_the_last_doesn't,_if_ten_or_more": {"100 °C": 14}, "C left in broken ligands by its first dose": [5.4, 0.041, 0.087, 0.13, 0.28, 0.78, 3.2], "at_400_°C_where_the_cycles_give_no_growth": {"left_on_each_nm2": {"O*": 8.4, "Al(C2H5)*": 4.7, "Al*": 3.6, "CCCHCC*": 0.63}, "most_limiting_step": "None was found within a few cycles, but making CHC* + H* → C2H2* ten times faster both ways helps later. Over the last 20 of 200 more cycles the mean growth is 5.2e-07 with that haste, and 1.3e-07 without. No other step was followed so long."}}, "r²SCAN+rVV10": {"outcomes": {"50 to 250 °C": "no growth of RhAl, with solid Al2O3 favoured", "275 to 625 °C": "no growth of RhAl, with solid Al2O3 favoured; the co-reactant by itself, from the clean face, goes on depositing its own metal", "650 °C": "the cycles deposit an excess of the co-reactant's metal, with solid Al2O3 favoured; the co-reactant by itself, from the clean face, goes on depositing its own metal"}, "°C": [100, 150, 200, 250, 300, 350, 400], "Rh in a cycle": [0, 0, 0, 0, 0, 0, 0], "Al in a cycle": [0, 0, 0.011, 0, 0, 0, 0], "Rh from the precursor alone, with no sink for its carbon": [0.0072, 0, 0, 0, 0, 0, 0], "Rh from the precursor alone, if its residues can form solids, and its carbon graphite, with no barrier": [0.0072, 0, 0, 0, 0, 0, 0], "atoms from Al(C2H5)3 alone, in one dose after a long exposure of the clean face": [0, 0, 0, 0.11, 0.69, 2.5, 5.9], "still_changing_in_the_last_cycle": "500 °C", "earlier_cycles_that_did_grow_where_the_last_doesn't,_if_ten_or_more": {"100 °C": 26}, "C left in broken ligands by its first dose": [7.5, 1.1, 0.06, 0.11, 0.3, 0.86, 2.3], "at_400_°C_where_the_cycles_give_no_growth": {"left_on_each_nm2": {"O*": 8.8, "Al(C2H5)*": 4.7, "Al*": 2.9, "CCCHCC*": 0.45}, "most_limiting_step": "CHC* + H* → C2H2*, in the dose and purge of Al(C2H5)3. Its barrier on the bare face is 1.11 eV. Made ten times faster both ways, it raises the growth a few cycles later from 1.8e-07 to 3.4e-07, the most of 2 tried that pile up no residue. Over the last 20 of 200 more cycles the mean growth is 6.3e-05 with that haste, and 1.2e-07 without."}}, "optB88-vdW": {"outcomes": {"50 °C": "no growth of RhAl, with solid Al2O3 favoured", "75 °C": "self-limited growth, off the film's composition, with solid Al2O3 favoured", "100 to 625 °C": "no growth of RhAl, with solid Al2O3 favoured", "650 °C": "no growth of RhAl, with solid Al2O3 favoured; the co-reactant by itself, from the clean face, goes on depositing its own metal"}, "°C": [100, 150, 200, 250, 300, 350, 400], "Rh in a cycle": [0, 0, 0, 0, 0, 0, 0], "Al in a cycle": [0, 0, 0, 0, 0, 0, 0], "Rh from the precursor alone, with no sink for its carbon": [0, 0, 0, 0, 0, 0, 0], "Rh from the precursor alone, if its residues can form solids, and its carbon graphite, with no barrier": [0, 0, 0, 0, 0, 0, 0], "still_changing_in_the_last_cycle": "475 and 575 to 650 °C", "C left in broken ligands by its first dose": [7.1, 0.37, 0.37, 0.39, 0.71, 2.0, 5.4], "at_50_°C_where_the_cycles_give_no_growth": {"left_on_each_nm2": {"Rh(CO)2*": 3.0, "Al(C2H5)*": 2.1, "Al(acac)*": 1.5, "O*": 1.3}, "most_limiting_step": "The face is still slowly filling with C and O, of which the doses remove less than they bring."}}, "RPBE": {"outcomes": {"50 °C": "no growth of RhAl, with solid Al2O3 favoured", "75 °C": "no growth of RhAl, with solid C favoured", "100 °C": "no growth of RhAl, with solid Al2O3 favoured", "125 to 275 °C": "no growth of RhAl, with solid C favoured", "300 to 650 °C": "no growth of RhAl, with solid Al2O3 favoured"}, "°C": [100, 150, 200, 250, 300, 350, 400], "Rh in a cycle": [0.011, 0.0072, 0.0069, 0.0072, 0.0076, 0, 0.0073], "Al in a cycle": [0, 0, 0, 0, 0, 0, 0.0095], "Rh from the precursor alone, with no sink for its carbon": [0.022, 0.008, 0.0077, 0.008, 0.0085, 0.0093, 0.01], "Rh from the precursor alone, if its residues can form solids, and its carbon graphite, with no barrier": [0.022, 0.008, 0.0077, 0.008, 0.0085, 0.0093, 0.01], "still_changing_in_the_last_cycle": "100, 325 and 425 to 475 °C", "C left in broken ligands by its first dose": [2.8, 0, 0, 0, 0, 0, 0], "at_400_°C_where_the_cycles_give_no_growth": {"left_on_each_nm2": {"O*": 4.0, "C2*": 2.3, "Rh*": 1.1, "Al(C2H5)*": 0.59}, "most_limiting_step": "None was confirmed. Making Al(C2H5)* → Al* + C2H5* ten times faster both ways raises the growth a few cycles later from 0.0071 to 0.027, the most of 5 tried that pile up no residue, but that gain fades. Over the last 20 of 200 more cycles the mean growth is 9.2e-09 with that haste, and 0.0026 without. No other step was followed so long."}}, "rev-vdW-DF2, if every adsorbate crowds every other": {"50 to 650 °C": "no growth of RhAl, with solid Al2O3 favoured"}}, "one_simulated_cycle": {"about": "Cycle 100 of rev-vdW-DF2's simulation at 400 °C, on each nm². Only the largest amounts are given.", "doses": [{"dose": "Rh(acac)(CO)2", "gases_given_off_less_taken_up": {}, "left_after_its_purge": {"O*": 8.4, "Al(C2H5)*": 4.7, "Al*": 3.6, "CCCHCC*": 0.63}, "change_in_solids": {}}, {"dose": "Al(C2H5)3", "gases_given_off_less_taken_up": {"C2H4(g)": 0.036, "H2(g)": 0.018, "Al(C2H5)3(g)": -0.013}, "left_after_its_purge": {"O*": 8.4, "Al(C2H5)*": 4.7, "Al*": 3.6, "CCCHCC*": 0.63}, "change_in_solids": {}}], "atoms_still_piling_up_in_each_cycle": {"Al": 0.012}}, "simulated_window_up_to_400_°C": {"rev-vdW-DF2": "none", "r²SCAN+rVV10": "none", "optB88-vdW": "none", "RPBE": "none", "agreement": "No functional has one.", "rev-vdW-DF2, if every adsorbate crowds every other": "none", "self-limited growth, without the window's other conditions": {"rev-vdW-DF2": "none", "r²SCAN+rVV10": "none", "optB88-vdW": "75 °C", "RPBE": "none"}}}